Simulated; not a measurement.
{"formula": "K3SbO3", "space_group": "P2_13", "property": "dielectric response", "method": {"name": "r²SCAN perturbation theory, at 0 K", "program": "dft", "known_error": "In our tests against measurements, in r²SCAN, electronic permittivities of main-group and closed-shell compounds were typically 4% too high (65 crystals), and static ones under 20 were 4% off (85, mostly measured at room temperature)."}, "notes": ["The indices and the reflectance, at normal incidence, hold well below the gap and above the vibrations, and the polarisability is by Clausius and Mossotti's relation.", "Tensors have x along a and y in the plane of a and b, and a Born tensor is that of the atom at its site's listed position, with a row for each direction of the field. An element's sites are numbered in the structure's order.", "The listed frequencies are harmonic, at Γ and transverse, with each degenerate set given once. Stability away from Γ wasn't calculated.", "The static permittivity is for a cell that keeps its shape, so it leaves out any part from a piezoelectric strain.", "The values leave out spin–orbit coupling.", "The remaining notes are on the crystal's structure and ground state.", "The gap in r²SCAN is typically 20 to 30% too narrow, by our tests."], "values": {"static_permittivity": 7.02, "electronic_permittivity": 2.89, "ionic_permittivity": 4.14, "refractive_index": 1.7, "principal_refractive_indices": [1.699, 1.699, 1.699], "birefringence": 0.0, "reflectance_below_the_gap": 0.067, "electronic_polarisability_Å3_per_formula_unit": 13.5, "static_permittivity_tensor": [[7.02, 0, 0], [0, 7.02, 0], [0, 0, 7.02]], "electronic_permittivity_tensor": [[2.89, 0, 0], [0, 2.89, 0], [0, 0, 2.89]], "born_charges_e": [{"site": "K1", "mean": 1.27, "tensor": [[1.27, -0.04, 0.02], [0.02, 1.27, -0.04], [-0.04, 0.02, 1.27]]}, {"site": "K2", "mean": 1.12, "tensor": [[1.12, 0.02, 0.05], [0.05, 1.12, 0.02], [0.02, 0.05, 1.12]]}, {"site": "K3", "mean": 1.09, "tensor": [[1.09, -0.08, -0.09], [-0.09, 1.09, -0.08], [-0.08, -0.09, 1.09]]}, {"site": "Sb", "mean": 1.72, "tensor": [[1.72, -0.15, -0.2], [-0.2, 1.72, -0.15], [-0.15, -0.2, 1.72]]}, {"site": "O", "mean": -1.73, "tensor": [[-1.29, -0.17, 0.04], [0.12, -2.58, 0.12], [0, 0.48, -1.33]]}], "infrared_active_frequencies_cm-1": [63, 72, 91, 98, 111, 124, 130, 143, 146, 155, 164, 171, 177, 182, 286, 318, 337, 613, 627, 674], "permittivity_that_each_adds": [0.06, 0.09, 0.11, 0.39, 0.05, 0.0, 0.82, 0.28, 0.59, 0.1, 0.01, 0.19, 0.31, 0.28, 0.29, 0.02, 0.15, 0.29, 0.09, 0.03], "other_optical_frequencies_cm-1": [55, 70, 93, 95, 118, 125, 154, 157, 178, 179, 283, 320, 605, 667], "highest_polar_longitudinal_frequency_cm-1": 683}, "structure": {"cell": {"a": 8.36}, "sites": [["K", "4a", 0.0238, 0.0238, 0.0238], ["K", "4a", 0.284, 0.284, 0.284], ["K", "4a", 0.7893, 0.7893, 0.7893], ["Sb", "4a", 0.5141, 0.5141, 0.5141], ["O", "12b", 0.0054, 0.2138, 0.4416]], "relaxed_in": "r²SCAN", "starting_structure": "a measured one from the Crystallography Open Database"}, "ground_state": {"method": "r²SCAN", "program": "dft", "energy_above_hull_meV_per_atom": 0, "magnetic_order": "none"}, "notes_on_the_results": {"notes": ["Of the 4.14 that the ions add to the mean permittivity, 0.82 comes from the vibration at 130 cm⁻¹ (kinetic energy 87% K and 11% O), 0.59 from that at 146 cm⁻¹ (82% K and 14% Sb) and 0.39 from that at 98 cm⁻¹ (84% K). The lowest vibration that adds 0.1 or more is at 91 cm⁻¹ (58% K, 24% O and 18% Sb), and adds 0.11. The polar vibrations' mean frequency, weighted by what each adds and taken over inverse squares, is 142 cm⁻¹. That leaves out those under 72 cm⁻¹, which together add only 0.06.", "The lowest optical vibration's kinetic energy is 47% Sb, 34% K and 19% O, and the highest one's 92% O.", "The remaining notes are on the crystal's structure and ground state.", "An estimate puts this formula's other structure higher. It rests on a stored DFT result in the DFT code's r²SCAN+rVV10, shifted by a fit to the scale of the DFT code's r²SCAN. Only the shift depends on a structure that a learned potential relaxed."]}, "run_times": {"this_property": ["r²SCAN DFPT Γ-point phonons, permittivity and Born charges with their ground state (28 atoms, 3×3×3 k-mesh, further k-points of its own for the field's response): 77 s on 16 vCPUs (AMD EPYC)."]}}